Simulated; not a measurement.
{"formula": "Cu3MgCr4O12", "space_group": "Im-3", "property": "relaxed structure and formation energy", "method": {"name": "r²SCAN+U (U = 1 eV on Cr)", "program": "dft", "known_error": "On oxides and halides with a U in our tests, it missed measured formation enthalpies by 0.03 eV per atom and volumes by 1% on average. Its competing phases and elements may have used any of our builds. Put on one zero, their energies agreed within 0.13 meV per atom in nine of ten, but about one magnetic run in fifty ended in another state."}, "notes": ["A learned potential took the relaxation's first steps, and DFT finished it. No distortion of lower symmetry was looked for, except any that an order of spins or orbitals brings, so the crystal may be unstable against one.", "The hull is built from a list of measured and predicted phases of these elements, in the same method. Most of those were relaxed by a learned potential and then loosely by DFT, which in a few left the potential's cell as it was.", "The energies of the metals with a U, and of O₂, F₂ and Cl₂, each have a shift that is fitted to measured formation enthalpies.", "The states at the Fermi level are averaged over about 0.1 eV.", "The formation energy is relative to fcc Cu, hcp Mg, Cr's fitted energy and O₂'s fitted energy.", "Our list of phases has no other structure of this formula, so none was compared.", "r²SCAN binds monovalent Cu in oxides too weakly against divalent Cu and the metal, by about 0.1 eV for each Cu atom in our test against measurement. So it makes Cu₂O unstable against CuO and Cu, though the real one is stable.", "r²SCAN+U can choose the wrong magnetic order, or give one to a crystal that really has none."], "caution": "Some of these results are doubtful; see the notes after them.", "values": {"formation_energy_eV_per_atom": -1.751, "energy_above_hull_meV_per_atom": 71, "band_gap_eV": 0.0, "states_at_fermi_level_per_eV_per_atom": 0.53, "unenhanced_sommerfeld_coefficient_mJ_per_K2_per_mol_of_atoms": 1.24, "density_g_per_cm3": 5.47, "volume_Å3_per_atom": 9.34, "magnetic_order": "antiferromagnetic", "kind_of_order_is_decided_in_this_method": true, "net_moment_μB_per_formula_unit": 0.0, "dimensions_of_bonding": 3, "is_polar": false, "nearest_neighbours_Å": {"Cu–O": 1.86, "Cr–O": 1.93, "Mg–O": 2.53}, "neighbours": {"Cu": "4 O at 1.86 Å [CuO₄ square, angles 83 to 97°]", "Mg": "12 O at 2.53 Å [MgO₁₂ icosahedron]", "Cr": "6 O at 1.93 Å [CrO₆ octahedron]", "O": "1 Cu at 1.86 Å, 2 Cr at 1.93 Å and 1 Mg at 2.53 Å"}, "shortest_distances_of_other_pairs_Å": {"Cu–Cr": 3.12, "Mg–Cr": 3.12, "Cu–Cu": 3.6, "Cu–Mg": 3.6, "Cr–Cr": 3.6}, "lowest_mixture_of_other_formulas": [{"formula": "CrO2", "space_group": "P4_2/mnm", "share_of_atoms": 0.375, "formation_energy_eV_per_atom": -2.077, "structure_is_from": "the Materials Project"}, {"formula": "CuO", "space_group": "C2/c", "share_of_atoms": 0.3, "formation_energy_eV_per_atom": -0.845, "structure_is_from": "the Materials Project"}, {"formula": "MgCr2O4", "space_group": "Fd-3m", "share_of_atoms": 0.175, "formation_energy_eV_per_atom": -2.621, "structure_is_from": "the Materials Project"}, {"formula": "MgCrO4", "space_group": "Cmcm", "share_of_atoms": 0.15, "formation_energy_eV_per_atom": -2.205, "structure_is_from": "the Materials Project"}], "energy_above_that_mixture_meV_per_atom": 71}, "structure": {"cell": {"a": 7.201}, "sites": [["Cu", "6b", 0, 0.5, 0.5], ["Mg", "2a", 0, 0, 0], ["Cr", "8c", 0.25, 0.25, 0.25], ["O", "24g", 0, 0.1719, 0.307]], "relaxed_in": "r²SCAN+U (U = 1 eV on Cr)", "before_relaxation": {"source": "a calculated one from the Alexandria database", "space_group": "Im-3", "cell": {"a": 7.347}, "sites": [["Cu", "6b", 0, 0.5, 0.5], ["Mg", "2a", 0, 0, 0], ["Cr", "8c", 0.25, 0.25, 0.25], ["O", "24g", 0, 0.1677, 0.3087]]}}, "notes_on_the_results": {"notes": ["Through its 4 O, Cu shares edges with 2 Mg, and corners with 8 Cr. Through its 12 O, Mg shares faces with 8 Cr, and edges with 6 Cu. Through its 6 O, Cr shares faces with 2 Mg, and corners with 6 Cu and 6 Cr (Cr–O–Cr 138°).", "Occupations of the d shells' natural orbitals, out of 1 for each spin, with U = 1 eV on Cr: Cr, majority 0.92 × 2, 0.87, 0.33 × 2 and minority 0.28 × 2, 0.15, 0.12 × 2.", "The electrons with a U may settle in several states, and this is the lowest that a search found in this cell.", "Its Fermi level lies about 0.2 eV below a gap of about 0.5 eV, with 2 holes between them for every 40 atoms.", "The crystal comes out as a metal with its U, which suits insulators: a U favours moments, and an order of charges or orbitals that would open a gap can be missed."]}, "run_times": {"relaxation_and_ground_state": ["The learned potential PET-OMat, first guess at the structure, which DFT may not use (20 atoms): 9 s on 4 vCPUs (Intel Xeon).", "r²SCAN+U single point, 13 runs: from 7 s (20 atoms, 6×6×6 k-mesh, light settings) to 75 s (40 atoms, 3×3×3 k-mesh, spin-polarised, light settings) on 4 vCPUs, summing to 6.5 min.", "r²SCAN+U single point, 19 runs (spin-polarised): from 8 s (40 atoms, 54 k-points, light settings) to 56 s (40 atoms, 108 k-points, light settings) on 16 vCPUs, summing to 7.2 min.", "r²SCAN+U search for the lowest filling of the orbitals, 2 runs (spin-polarised, light settings): 29 s (40 atoms, 2×2×2 k-mesh) and 2.2 min (20 atoms, 3×3×3 k-mesh) on 4 vCPUs (Intel Xeon).", "r²SCAN+U relaxation, 2 runs (spin-polarised, 5 steps): 12 s (20 atoms, 6×6×6 k-mesh) and 30 s (40 atoms, 5×5×5 k-mesh) on 16 vCPUs (Intel Xeon).", "r²SCAN+U single point with band energies (40 atoms, 250 k-points, bands at 65 k-points, spin-polarised): 1.8 min on 16 vCPUs (Intel Xeon).", "Together these used 3.2 vCPU-hours."]}}